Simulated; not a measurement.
{"formula": "Ca4Sb2Te", "space_group": "I-42d", "property": "band gap", "method": {"name": "HSE06, without phonons or spin–orbit coupling, but for the values that name the coupling", "program": "dft", "known_error": "In our tests on 150 semiconductors to which it gave 1 to 4 eV, HSE06 missed the measured gap by 0.3 eV on average, and was up to about 1 eV too narrow in ionic ones."}, "notes": ["HSE06's band edges were sought on its k-mesh, at points where the ground state's bands lie at or near their edges, and where its own levels pointed to a narrower gap. So a place that symmetry doesn't fix is usually taken from those bands, and is only rough.", "The change that spin–orbit coupling makes to the gap is from HSE06 made self-consistent with it.", "In our tests on 16 gaps under 4 eV, HSE06 with the coupling was 0.2 eV narrower than measured on average, and it can be 1 eV narrower in an ionic crystal.", "Coordinates of k are in the reciprocal axes of the conventional cell."], "structure": {"cell": {"a": 9.439, "c": 9.434}, "sites": [["Ca", "16e", 0.0753, 0.1745, 0.3075], ["Sb", "8d", 0.3686, 0.25, 0.125], ["Te", "4a", 0, 0, 0]], "relaxed_in": "r²SCAN+rVV10", "starting_structure": "a calculated one from the Alexandria database"}, "values": {"band_gap_eV": 1.87, "gap_type": "indirect", "valence_top_at": "Γ", "conduction_bottom_at": "near k = (0.73, 0.27, 0.2)", "least_direct_gap_eV": 2.08, "least_direct_gap_at": "Γ", "band_gap_with_spin_orbit_eV": 1.66, "least_direct_gap_with_spin_orbit_eV": 1.87}, "ground_state": {"method": "r²SCAN+rVV10", "program": "dft", "energy_above_hull_meV_per_atom": 0, "band_gap_eV": 1.57, "band_gap_with_spin_orbit_eV": 1.38, "magnetic_order": "none"}, "run_times": {"this_property": ["HSE06 single point with band energies, 2 runs (14 atoms): 17 s (2×2×2 k-mesh, bands at 2 k-points) and 42 s (3×3×3 k-mesh, bands at 5 k-points) on 16 vCPUs (AMD EPYC).", "HSE06+SOC single point with band energies (14 atoms, 2×2×2 k-mesh, bands at 2 k-points): 83 s on 32 vCPUs (AMD EPYC).", "Together these used 60 vCPU-minutes."]}}